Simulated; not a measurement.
{"material": "amorphous Y₃₉Hf₃₁Zr₃₀ oxynitride with 29% N", "nominal_atomic_percent": {"Hf": 12.03, "N": 17.74, "O": 43.44, "Y": 15.14, "Zr": 11.64}, "how_its_cells_were_made": "The learned potential PET-MAD-S 1.6 cooled 6 melts of about 100 atoms (starting temperature 4400 to 4500 K) at 98 to 290 K/ps, with its pressure corrected to DFT's, to 45% of their starting temperature, and then to 300 K in a few ps. VASP, in r²SCAN+rVV10 without spin, then relaxed each glass's atoms and volume at 0 K. Springs kept the hot anions from pairing. So fast a quench leaves more disorder than a real glass has, and the composition may really crystallise or unmix.", "cell": "Number 5 of 6. One cell's values scatter about the glass's.", "atoms_in_the_cell": {"Hf": 12, "N": 18, "O": 45, "Y": 16, "Zr": 12}, "structure": {"method": "A learned potential's quench, last relaxed in r²SCAN+rVV10 by our DFT code.", "cubic_cell_side_angstrom": 11.228, "positions_angstrom": {"Hf": [[5.38, 2.24, 3.27], [3.07, 10.8, 3.98], [6.54, 0.3, 0.23], [8.88, 6.24, 10.43], [1.56, 10.79, 6.88], [1.27, 5.53, 7.53], [9.69, 0.35, 2.6], [3.51, 5.11, 10.31], [10.04, 3.4, 2.11], [6.66, 11.09, 5.09], [4.0, 10.75, 9.11], [8.96, 9.59, 10.48]], "N": [[1.03, 4.07, 6.07], [2.51, 9.49, 5.5], [10.82, 2.99, 9.27], [7.58, 1.84, 10.52], [10.82, 5.85, 8.88], [7.75, 4.92, 5.95], [2.18, 4.18, 8.95], [10.81, 1.59, 1.29], [10.42, 6.42, 5.87], [4.18, 6.94, 0.59], [9.67, 4.11, 0.25], [8.11, 7.84, 9.29], [6.55, 7.14, 3.5], [0.42, 1.27, 7.12], [1.95, 4.87, 0.58], [1.69, 8.22, 0.78], [9.32, 4.94, 3.49], [0.7, 3.47, 3.29]], "O": [[9.31, 8.04, 3.52], [10.24, 11.22, 10.3], [4.49, 3.88, 5.89], [5.23, 0.75, 10.02], [8.19, 8.02, 6.33], [4.88, 8.88, 8.83], [5.75, 9.38, 5.31], [6.45, 3.88, 3.12], [5.4, 0.04, 7.42], [3.62, 3.06, 3.1], [8.73, 1.87, 7.94], [10.7, 8.87, 9.63], [6.64, 1.95, 5.05], [3.18, 10.37, 10.93], [10.68, 0.6, 4.33], [1.77, 1.63, 10.71], [5.18, 7.07, 6.44], [2.65, 6.75, 9.22], [2.26, 9.75, 8.46], [10.99, 9.77, 6.52], [2.98, 0.95, 8.01], [8.8, 8.06, 0.67], [4.79, 4.08, 0.3], [1.0, 7.65, 7.57], [2.25, 0.25, 2.3], [0.9, 6.7, 3.35], [2.48, 6.41, 5.97], [4.01, 9.15, 3.04], [5.64, 1.05, 1.79], [5.9, 2.84, 8.15], [7.75, 10.87, 6.75], [10.86, 6.57, 0.05], [2.36, 1.05, 5.29], [8.27, 10.7, 1.01], [7.4, 10.47, 9.52], [8.06, 4.9, 9.01], [5.85, 9.35, 0.59], [5.22, 5.62, 9.24], [4.75, 0.58, 4.46], [10.76, 10.0, 1.85], [7.95, 10.7, 3.69], [3.84, 6.14, 3.32], [7.11, 5.88, 0.21], [8.66, 2.16, 2.87], [9.74, 2.81, 5.56]], "Y": [[2.01, 2.51, 1.63], [4.4, 1.83, 6.56], [5.69, 5.55, 1.95], [9.73, 0.48, 6.42], [5.93, 7.5, 10.33], [2.96, 4.6, 4.68], [9.94, 7.83, 7.67], [0.77, 8.06, 5.3], [0.93, 10.93, 0.38], [9.48, 3.99, 7.57], [10.71, 7.86, 1.88], [6.58, 3.86, 10.27], [6.71, 9.03, 7.5], [5.92, 5.0, 7.18], [7.6, 8.87, 2.38], [3.28, 7.97, 7.44]], "Zr": [[0.23, 4.59, 10.47], [4.93, 7.7, 4.48], [0.96, 7.66, 10.0], [9.67, 1.94, 10.57], [1.44, 2.24, 8.8], [3.81, 9.03, 1.01], [11.1, 5.14, 4.42], [0.61, 2.21, 5.18], [6.99, 1.09, 8.51], [8.06, 3.5, 4.54], [8.42, 6.68, 4.87], [2.4, 6.45, 1.73]]}}, "density": {"method": "The volume that VASP's r²SCAN+rVV10 gave after the learned potential's quench.", "known_error": "It was 4% from the measured density (root mean square) in 45 oxide glasses and dense films.", "g_per_cm3": 6.61}, "thermal_conductivity": {"method": "Calculated by the harmonic theory of Allen and Feldman, in r²SCAN+rVV10 without spin, by our plane-wave PAW DFT code. That relaxed the cell's atoms again at its volume, to 0.003 eV/Å, and found its force constants by perturbation theory, at 500 eV and Γ. They were interpolated to 4×4×4 wavevectors, with the long-ranged forces of the Born charges. A mode's diffusivity sums its couplings to the others by the heat flux, and we gave that sum's delta function a Gaussian's standard deviation of 1 meV, which is four spacings of the lower half of the modes. The modes have Bose–Einstein statistics, and the structure is frozen at every temperature. Anharmonicity, the long free paths of sound waves, any electrons' heat and a film's interfaces are left out.", "known_error": "It usually reads low, and it failed its check on films. For about 55 bulk oxide glasses at room temperature, it gave a median 0.8 of the measured value, and 0.65 to 1.1 for eight in ten. About a quarter of those were measured as diffusivities, which we multiplied by our own heat capacities. For 19 oxide and nitride films the median was 0.8 too, but that range was 0.5 to 1.6, and it predicted the changes between one laboratory's films no better than assuming none. In–Zn and In–Ga–Zn oxides read 0.45 to 0.75, and no oxide of Hf or Zr could be checked. Other temperatures are nearly unchecked, and the cold values can be much lower still, as Si₃N₄'s was at 100 K.", "at_300_k_w_per_m_k": 0.854, "along_x_y_and_z_at_300_k_w_per_m_k": [0.857, 0.847, 0.859], "by_temperature_w_per_m_k": {"100 K": 0.433, "150 K": 0.596, "200 K": 0.714, "250 K": 0.797, "300 K": 0.854, "400 K": 0.925, "500 K": 0.964, "600 K": 0.987}}, "dielectric_response": {"method": "Perturbation theory in r²SCAN+rVV10 by our DFT code, on a shifted 2×2×2 mesh, with the ions' part from the harmonic modes at Γ. One soft mode can dominate that part in a cell.", "known_error": "These weren't themselves checked against measurements. In 356 oxide cells both constants were a median 2% above those of a method in VASP, whose static constant erred by about 25% against measured oxides. That one was 1.6 to 1.8 times too high for five of nine films with much La or Zr, and only 0.4 to 0.6 of the four highest measured constants, those of Nb₂O₅, SrTa₂O₆, LaLuO₃ and a bismuth borate.", "electronic_dielectric_constant": 5.12, "static_dielectric_constant": 22.9, "mean_born_charges_e": {"Hf": 4.77, "N": -3.2, "O": -2.62, "Y": 3.9, "Zr": 4.65}}, "notes_on_the_results": {"remarks": ["1 of the 6 melts showed Bragg peaks at first, and ended amorphous only when cooled again, faster."]}, "run_times": ["r²SCAN+rVV10 relaxation, perturbation theory with a field and Allen–Feldman sums in our DFT code (103 atoms): 725 s on 16 vCPUs (AMD EPYC)."]}